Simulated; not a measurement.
{"formula": "ZnSnAs2", "space_group": "R3m", "property": "Seebeck coefficient against doping and temperature", "of": {"carriers": "holes"}, "method": {"name": "Boltzmann equation at a constant relaxation time, on HSE06's bands with spin–orbit coupling, as our own script fitted them to its levels and r²SCAN's", "program": "The DFT code and BoltzTraP2 26.3.1", "known_error": "In our tests on five undoped semimetals at 300 K, it had the wrong sign in two, and missed the measured coefficients by 8 to 79 μV/K, while it gave another, Fe₂VAl, a false gap of about 1 eV. In later tests with the DFT code on ScAs and WSi₂, whose bands overlap by over 1 eV, it had the right signs, and missed their small coefficients by up to 7 μV/K. In our tests on 16 doped crystals with gaps under 1 eV in r²SCAN, it missed 66 measured coefficients by 20 μV/K in the median, and nine in ten by under 70."}, "notes": ["BoltzTraP2 interpolated the bands from 266 k-points that symmetry leaves distinct, and misses further points near the edges by about 4 meV.", "The undoped values hang on the gap, and the coefficient above all on the assumption that electrons and holes have the same relaxation time.", "Each mass is that of one parabolic band with as many holes and the same conductivity or Seebeck coefficient. Those are of the holes alone, and count the undoped crystal's own among them.", "The values without an axis are for grains of all orientations side by side.", "While one sign of carrier conducts, the coefficient depends on how the relaxation time changes with energy, and not on its length. The second set of values has scattering in proportion to the density of states, which in doped crystals missed measurements by more, nearly always falling short, and sometimes had the wrong sign.", "Doping only moves the Fermi level in the static crystal's bands, which is crude at 10²¹ per cm³. Phonon drag and polarons are left out, and whether the crystal can be so doped or so heated isn't calculated."], "caution": "Some of these results are doubtful; see the notes after them.", "structure": {"cell": {"a": 4.136, "c": 20.218}, "sites": [["Zn", "3a", 0, 0, 0], ["Sn", "3a", 0, 0, 0.4817], ["As", "3a", 0, 0, 0.355], ["As", "3a", 0, 0, 0.873]], "relaxed_in": "r²SCAN+rVV10", "starting_structure": "a calculated one from the Alexandria database"}, "values": {"net_doping_per_cm3": [1e+18, 1e+19, 1e+20, 1e+21], "seebeck_coefficient_microvolt_per_K": {"300 K": [74, 179, 83, 24], "600 K": [-28, 121, 146, 50], "900 K": [-63, 6, 176, 77]}, "seebeck_coefficient_with_scattering_by_density_of_states_microvolt_per_K": {"300 K": [-93, 28, 44, 4], "600 K": [-122, -112, 41, 12], "900 K": [-93, -101, -21, 23]}, "seebeck_coefficient_by_axis_microvolt_per_K": {"a": {"300 K": [76, 189, 85, 24], "600 K": [-12, 137, 148, 50], "900 K": [-38, 32, 181, 76]}, "c": {"300 K": [68, 140, 75, 24], "600 K": [-89, 50, 135, 51], "900 K": [-150, -96, 150, 81]}}, "conductivity_over_relaxation_time_1e18_per_ohm_m_s": {"300 K": [0.31, 1.0, 7.5, 50], "600 K": [1.3, 1.4, 7.1, 48], "900 K": [3.0, 2.8, 6.8, 47]}, "conductivity_over_relaxation_time_by_axis_1e18_per_ohm_m_s": {"a": {"300 K": [0.36, 1.2, 9.8, 65], "600 K": [1.5, 1.7, 9.2, 63], "900 K": [3.5, 3.4, 8.8, 61]}, "c": {"300 K": [0.2, 0.63, 2.8, 20], "600 K": [0.82, 0.75, 2.8, 19], "900 K": [2.0, 1.8, 2.8, 19]}}, "undoped_seebeck_coefficient_microvolt_per_K": {"300 K": -36, "600 K": -47, "900 K": -71}, "undoped_seebeck_coefficient_with_scattering_by_density_of_states_microvolt_per_K": {"300 K": -132, "600 K": -120, "900 K": -91}, "undoped_seebeck_coefficient_by_axis_microvolt_per_K": {"a": {"300 K": -36, "600 K": -31, "900 K": -46}, "c": {"300 K": -35, "600 K": -103, "900 K": -154}}, "undoped_conductivity_over_relaxation_time_1e18_per_ohm_m_s": {"300 K": 0.31, "600 K": 1.3, "900 K": 3.0}, "undoped_conductivity_over_relaxation_time_by_axis_1e18_per_ohm_m_s": {"a": {"300 K": 0.36, "600 K": 1.6, "900 K": 3.5}, "c": {"300 K": 0.2, "600 K": 0.85, "900 K": 2.1}}, "undoped_carriers_of_each_sign_per_cm3": {"300 K": 8.5e+17, "600 K": 4.4e+18, "900 K": 1.2e+19}, "fermi_level_below_the_valence_band_top_eV": {"300 K": [-0.02, 0.04, 0.16, 0.46], "600 K": [-0.06, -0.01, 0.13, 0.45], "900 K": [-0.1, -0.06, 0.09, 0.44]}, "conductivity_mass_in_electron_masses": {"300 K": [0.23, 0.28, 0.38, 0.57], "600 K": [0.34, 0.35, 0.4, 0.59], "900 K": [0.4, 0.4, 0.44, 0.61]}, "seebeck_mass_in_electron_masses": {"300 K": [0.33, 0.4, 0.63, 0.8], "600 K": [0.53, 0.55, 0.65, 0.85], "900 K": [0.64, 0.64, 0.7, 0.89]}, "highest_power_factor_over_relaxation_time_1e10_W_per_m_K2_s": {"300 K": 5.4, "600 K": 16, "900 K": 30}, "doping_at_that_power_factor_per_cm3": {"300 K": 7e+19, "600 K": 3e+20, "900 K": 4e+20}, "seebeck_coefficient_at_that_power_factor_microvolt_per_K": {"300 K": 102, "600 K": 92, "900 K": 113}, "with_a_coefficient_of_at_least_100_microvolt_per_K": {"highest_power_factor_over_relaxation_time_1e10_W_per_m_K2_s": {"600 K": 16}, "doping_at_that_power_factor_per_cm3": {"600 K": 2e+20}, "seebeck_coefficient_at_that_power_factor_microvolt_per_K": {"600 K": 102}}, "gap_of_these_bands_eV": 0.04}, "ground_state": {"method": "r²SCAN+rVV10", "program": "dft", "energy_above_hull_meV_per_atom": 41, "magnetic_order": "none"}, "notes_on_the_results": {"notes": ["The bands are r²SCAN's, corrected by a fit to HSE06's own levels at 78 k-points. Near the edges the fit misses a point that is left out of it by about 14 meV, on average.", "The bands have a gap of 0.04 eV, against a gap of 0.03 eV in r²SCAN with spin–orbit coupling. A narrow gap or an overlap can change much with the method, and these results with it.", "Within 0.3 eV of their top, the valence bands have maxima at a point near k = (0, 0, 0.28) (2 valleys, 0.01 eV lower). Here k is in the reciprocal axes of the conventional cell. Valleys with a barrier of under 15 meV between them count as one.", "If the real crystal has a gap, even HSE06 may leave it too narrow or closed, since the structure was relaxed without one, which can move the bonds that set it.", "The undoped crystal's own electrons and holes change the coefficient by 10 μV/K or more up to 10¹⁸ per cm³ at 300 K, up to 10¹⁹ at 600 K and up to 10²⁰ at 900 K, and the second set's often at heavier doping and lower temperature too. Those values, of which some even have their sign reversed, hang on the gap, and on giving electrons and holes the same relaxation time.", "The highest power factor is sought among the dopings of 10¹⁷ to 10²¹ per cm³ that give the coefficient the carriers' own sign, and leave the Fermi level within 0.5 eV of the gap. At 600 K its coefficient is under 100 μV/K in size, so the carriers' own conduction of heat would leave a poor thermoelectric.", "The remaining notes are on the crystal's structure and ground state.", "The crystal lies 41 meV per atom above another structure of this formula, a measured one (COD 2310651) in space group I-42d.", "The ground state's bands, in r²SCAN+rVV10, touch or overlap only slightly, and that functional can close a real gap."]}, "run_times": {"this_property": ["r²SCAN single point, 2 runs (4 atoms): 13 s (108 k-points) and 29 s (2,048 k-points) on 4 vCPUs (Intel Xeon).", "r²SCAN single point with band energies, 3 runs (4 atoms, 500 k-points): from 11 s (bands at 15 k-points) to 19 s (bands at 213 k-points) on 4 vCPUs (Intel Xeon), summing to 41 s.", "r²SCAN single point with band energies (4 atoms, 500 k-points, bands at 739 k-points): 11 s on 16 vCPUs (Intel Xeon).", "r²SCAN+SOC single point with band energies, 4 runs (4 atoms, 500 k-points): from 7 s (bands at 48 k-points) to 20 s (bands at 166 k-points) on 16 vCPUs, summing to 54 s.", "r²SCAN+SOC single point with band energies, 3 runs (4 atoms, 500 k-points): from 22 s (bands at 3 k-points) to 29 s (bands at 8 k-points) on 4 vCPUs (Intel Xeon), summing to 78 s.", "Gaussian-process model of a hybrid's correction to the bands, 4 runs: 1 to 2 s each on 4 vCPUs (AMD EPYC), summing to 6 s.", "HSE06+SOC single point with band energies, 3 runs (4 atoms, 64 k-points, light settings): from 68 s (bands at 20 k-points) to 2.8 min (bands at 28 k-points) on 16 vCPUs, summing to 5.3 min.", "BoltzTraP2, band interpolation and Boltzmann transport (4 atoms, 8 bands, 266 irreducible k-points): 16 s on 4 vCPUs (AMD EPYC).", "BoltzTraP2, band interpolation and search for valleys (4 atoms, 8 bands, 266 irreducible k-points): 15 s on 4 vCPUs (AMD EPYC).", "Together these used 1.9 vCPU-hours."]}}